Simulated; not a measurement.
{"formula": "Zr8Ga2C3N3", "space_group": "P-3m1", "property": "plasma frequency and Fermi velocity", "method": {"name": "r²SCAN", "program": "The DFT code and BoltzTraP2 26.3.1", "known_error": "In our tests on 28 metals, its plasma frequencies missed the measured ones by 13% in the median and were mostly too high, most of all in the magnets Fe and FeSn, at 1.7 and 2.6 times the measured."}, "notes": ["BoltzTraP2 interpolated the bands from 2156 irreducible k-points. The sums over the Fermi surface are at 300 K, without spin–orbit coupling. The plasma frequency is Drude's, unscreened. All electrons are taken to have one mean free path λ, which isn't calculated. Correlations that make electrons heavier are left out."], "structure": {"cell": {"a": 3.308, "c": 24.607}, "sites": [["Zr", "2c", 0, 0, 0.1612], ["Zr", "2c", 0, 0, 0.344], ["Zr", "2d", "1/3", "2/3", 0.0536], ["Zr", "2d", "1/3", "2/3", 0.4457], ["Ga", "2d", "1/3", "2/3", 0.2536], ["C", "1a", 0, 0, 0], ["C", "2d", "1/3", "2/3", 0.8865], ["N", "1b", 0, 0, 0.5], ["N", "2d", "1/3", "2/3", 0.6056]], "relaxed_in": "r²SCAN", "starting_structure": "a calculated one from the Open Quantum Materials Database"}, "values": {"plasma_frequency_eV": 2.75, "rms_fermi_velocity_1e5_m_per_s": 4.53, "resistivity_times_mean_free_path_1e-16_ohm_m2": 30.4, "lowest_plasma_frequency_eV": 1.87, "highest_plasma_frequency_eV": 3.1, "resistivity_times_mean_free_path_along_best_axis_1e-16_ohm_m2": 24.5, "resistivity_times_mean_free_path_along_worst_axis_1e-16_ohm_m2": 58.6}, "ground_state": {"method": "r²SCAN", "program": "dft", "energy_above_hull_meV_per_atom": 62, "magnetic_order": "none"}, "notes_on_the_results": {"notes": ["The plasma frequency is 3.10 eV in the ab plane and 1.87 along c, with a root mean square of 2.75. On their own k-mesh, these sums have 0.21 states per eV and atom at the Fermi level.", "The resistivity times λ is 24.5 × 10⁻¹⁶ Ω m² in the ab plane and 58.6 along c, with a harmonic mean of 30.4."]}, "run_times": {"this_property": ["r²SCAN single point with band energies, 10 runs (16 atoms, 288 k-points): from 12 s (bands at 108 k-points) to 39 s (bands at 1,078 k-points) on 16 vCPUs (AMD EPYC), summing to 4.5 min.", "BoltzTraP2, band interpolation and Boltzmann transport, 5 runs (16 atoms, 7 bands): from 3 s (48 irreducible k-points) to 26 s (2,156 irreducible k-points) on 4 vCPUs (Intel Xeon), summing to 44 s.", "Together these used 75 vCPU-minutes."]}}